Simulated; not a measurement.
{"fragment": "RhF5", "formula": "RhF5", "face": "MnP-type RhSi(011)", "about": "Part of a network of reactions for the thermal atomic layer deposition of RhSi on itself. The slab was cut from the crystal at rev-vdW-DF2's lattice (a = 5.570, b = 3.107, c = 6.393 Å), and is 7.0 Å thick, with its lowest 50% of atoms held and Si outermost. In rev-vdW-DF2 it had the lowest surface energy of 38 endings of 9 low-index faces that aren't polar, each in its smallest cell, at chemical potentials midway between those of the film's equilibria with its two neighbouring solids. In rev-vdW-DF2's tests of this slab with Cl, CO and an adatom, a finer k-mesh than the energies' moved an energy of adsorption by up to 0.02 eV (1.2%), and more held layers by 0.05 eV (3.8%), where the percentages are of those energies' mean size. The film is taken to be this form of the crystal, though it may grow in another, or be amorphous.", "method": "Plane-wave PAW DFT. rev-vdW-DF2 made the structures and vibrations, from starts that learned potentials proposed, and r²SCAN+rVV10, optB88-vdW and RPBE are single points on those structures. optB88-vdW is close kin to rev-vdW-DF2, so their agreement shows little, and RPBE has no dispersion, so it binds large fragments too weakly. A star marks what is adsorbed. Each fragment is alone in its cell on a clean face, where a film that grows is crowded and rough. Energies are electronic, with no zero-point energy unless they say so. The slab is Rh48Si48, with its lowest 48 atoms held, in a cell of 1.58 nm² by 25 Å, with a dipole correction. Its k-mesh is 2×2 shifted for structures and 2×2 shifted for energies, which are extrapolated from a Gaussian smearing of 0.2 eV. Each energy had a search for lower electronic states. rev-vdW-DF2's also tested for a magnet, and the other methods have spin only where it found one. Free molecules and solids were relaxed in rev-vdW-DF2 too, in cells and meshes of their own, and each method has one cutoff for them and the slab. Atoms count as bonded within 1.22 times the sum of their covalent radii plus 0.1 Å, and hollows of different stacking aren't told apart. Wavenumbers are with the slab held still, so by the reduced mass the stretch of a bond to one of its atoms is too low, by up to about half where that atom is much the lighter.", "search": "The learned potential PET-MAD relaxed 112 starts, which were made by docking it at random sites. It then tried 96 changes to the lowest. Another learned potential relaxed 144 more starts. DFT relaxed 2 of the proposed structures.", "known_errors": ["Against 9 binding energies of H, O and small molecules on Ru, Rh and Ir, derived from measurements, the mean absolute error was 0.33 eV (29% of the mean size) in rev-vdW-DF2, 0.49 (43%) in r²SCAN+rVV10, 0.33 (29%) in optB88-vdW and 0.29 (25%) in RPBE. In rev-vdW-DF2, all of them were too strong. RPBE's error is mostly that of NH₃ and two alkanes, which it binds too weakly or not at all. In rev-vdW-DF2, 7 differences between them of over 0.2 eV (0.61 on average) were 25% off, and 100% had the right sign. So rev-vdW-DF2 missed our pass mark (0.2 eV and 25%, with differences under 50% off and 85% right in sign). Trends between faces are barely tested. No measured case had a halogen, a precursor or a large ligand, or was on Mo or a compound.", "In all 26 whole reactions that were checked against tabulated enthalpies (of metal halides, carbonyls and RuO₄), all four methods put the way from the gaseous precursor to the film too far uphill, by a mean 1.6 to 1.9 eV a molecule (47% to 57% of the mean size). Their spread doesn't show this error, and how it's shared among the steps is unknown.", "A random 75 early fragments were searched again, about three times as hard and from another seed. In rev-vdW-DF2 that found a state over 0.1 eV lower (3% of a mean formation energy) in 6 of them, by at most 0.8 eV. The larger ones among them had had about 50 to 65 starts on PET-MAD, where later ones have 112."], "first_starts_that_became_something_else_on_PET-MAD": {"RhF3* + 2 F*": 30, "RhF2* + 3 F*": 22, "RhF4* + F*": 12, "RhF* + 4 F*": 4}, "adsorption_energy_eV": {"reaction": "RhF5(g) → RhF5*", "unpaired_electrons_in_the_gas": 2, "rev-vdW-DF2": -6.74, "r²SCAN+rVV10": -7.4, "optB88-vdW": -6.97, "RPBE": -5.47, "range": "1.93 eV, 29% of their mean size (0.66 eV without RPBE)", "signs": "agree"}, "formation_energy_eV": {"reaction": "Rh(solid) + 5 HF(g) → RhF5* + 2.5 H2(g)", "rev-vdW-DF2": -0.15, "r²SCAN+rVV10": -0.83, "optB88-vdW": -0.7, "RPBE": 0.92, "range": "1.75 eV, 269% of their mean size (0.68 eV without RPBE)", "signs": "differ, but only by RPBE's"}, "desorption": {"about": "Whole, by detailed balance with an ideal gas, assuming that every collision sticks with no barrier, on 15 sites a nm². It may react sooner. The adsorbate's atoms vibrate harmonically on a rigid slab, with imaginary modes and those under 50 cm⁻¹ raised to that, which understates the entropy of what is loosely bound.", "°C": [200, 300, 400], "rev-vdW-DF2_zero_point_change_on_adsorbing_eV": 0.01, "free_energy_of_adsorption_at_10_Pa_eV": {"rev-vdW-DF2": [-5.33, -5.04, -4.76], "r²SCAN+rVV10": [-5.98, -5.7, -5.41], "optB88-vdW": [-5.55, -5.27, -4.99], "RPBE": [-4.05, -3.77, -3.49]}, "log10_rate_constant_per_s": {"rev-vdW-DF2": [-53.0, -40.6, -32.0], "r²SCAN+rVV10": [-59.9, -46.4, -36.9], "optB88-vdW": [-55.4, -42.6, -33.7], "RPBE": [-39.4, -29.4, -22.4], "range": [20.5, 17.0, 14.5], "range_without_RPBE": [6.9, 5.8, 4.9]}}, "in_rev-vdW-DF2": {"bonded": "Rh to 1 Rh and 2 Si; F to 1 Si (×2); F to 1 Rh", "bonds_to_the_slab_Å": {"Rh1–Rh(s)": [2.7], "Rh1–Si(s)": [2.81, 3.0], "F3–Si(s)": [1.69], "F4–Si(s)": [1.69], "F5–Rh(s)": [2.33]}, "own_bonds_Å": {"Rh1–F2": 1.94, "Rh1–F3": 2.19, "Rh1–F4": 2.2, "Rh1–F5": 1.94, "Rh1–F6": 1.94}, "bader_charge_e": -2.05, "bader_charges_e": {"Rh1": 1.28, "F2": -0.58, "F3": -0.8, "F4": -0.81, "F5": -0.58, "F6": -0.56}, "work_function_eV": {"clean": 4.84, "with_it": 6.1}, "d_band_centre_of_the_bonded_atoms_when_clean_eV": -2.06, "largest_move_of_a_slab_atom_Å": 0.18, "wavenumbers_cm-1": "51 64 100 116 125 145 169 195 201 220 259 281 286 498 502 513 525 552", "poses_and_their_eV_above_it_on_the_structures_mesh": [["Rh to 1 Rh and 2 Si; F to 1 Si (×2); F to 1 Rh", 0.0], ["Rh to 1 Rh and 2 Si; F to 1 Si (×3)", 0.66]], "structure_Å": "Rh1 0.00 0.00 1.78; F2 0.25 1.92 1.58; F3 2.19 -0.10 1.84; F4 -0.27 -2.18 1.83; F5 -1.94 0.12 1.69; F6 -0.02 0.05 3.71; Rh(s) 0.08 -0.32 -0.90; Si(s) 2.29 0.02 0.16; Si(s) -0.19 -2.52 0.17; Rh(s) -2.57 0.75 -0.46"}, "run_times": ["a search for a fragment's poses with the learned potential PET-MAD (102 atoms): 658 s on 16 vCPUs (AMD EPYC).", "relaxations with a learned potential, and not DFT (102 atoms): 28 s on one shared H100.", "rev-vdW-DF2 relaxation of a slab, 3 runs (96 to 102 atoms): 34 to 198 s each on 16 vCPUs (AMD EPYC, Intel Xeon).", "rev-vdW-DF2 single point on a slab, with a search for lower electronic states, 3 runs (96 to 102 atoms): 30 to 1,010 s each on 16 vCPUs (AMD EPYC, Intel Xeon).", "r²SCAN+rVV10 single point on a slab, with a search for lower electronic states, 2 runs (96 to 102 atoms): 138 to 393 s each on 16 vCPUs (AMD EPYC, Intel Xeon).", "optB88-vdW single point on a slab, with a search for lower electronic states, 2 runs (96 to 102 atoms): 26 to 112 s each on 16 vCPUs (AMD EPYC).", "RPBE single point on a slab, with a search for lower electronic states, 2 runs (96 to 102 atoms): 19 to 52 s each on 16 vCPUs (AMD EPYC, Intel Xeon).", "rev-vdW-DF2 force constants of an adsorbate by finite differences in the DFT code (102 atoms): 1,258 s on 16 vCPUs (Intel Xeon)."]}